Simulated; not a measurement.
{"formula": "K3Tl2RhO6", "space_group": "C2/m", "property": "effective masses", "method": {"name": "r²SCAN without spin–orbit coupling or phonons, as the bare bands' conductivity masses, averaged over each edge's carriers at 300 K", "program": "The DFT code and BoltzTraP2 26.3.1"}, "notes": ["A carrier's mass is the harmonic mean over directions.", "The distance to the next band is the least at one k-point, among the states within 0.1 eV of the edge.", "Coordinates of k are in the reciprocal axes of the conventional cell."], "caution": "Some of these results are doubtful; see the notes after them.", "structure": {"cell": {"a": 5.867, "b": 10.154, "c": 6.261, "beta": 108.29}, "sites": [["K", "2a", 0, 0, 0], ["K", "4g", 0, 0.3323, 0], ["Tl", "4h", 0, 0.1666, 0.5], ["Rh", "2d", 0, 0.5, 0.5], ["O", "4i", 0.2648, 0, 0.6852], ["O", "8j", 0.2106, 0.3512, 0.6852]], "relaxed_in": "r²SCAN", "starting_structure": "a calculated one from the Alexandria database"}, "values": {"electron_mass_mₑ": 0.72, "electron_masses_by_direction_mₑ": {"at 2° from the normal to the ab plane": 0.63, "at 2° from a": 0.78, "along b": 0.79}, "electron_density_of_states_mass_mₑ": 0.71, "effective_density_of_conduction_states_at_300_K_per_cm3": 1.5e+19, "conduction_bottom_at": "Γ", "distance_to_the_next_conduction_band_eV": 1.65, "hole_mass_mₑ": 4.3, "hole_masses_by_direction_mₑ": {"along b": 2.6, "at 4° from a": 4.2, "at 4° from the normal to the ab plane": 13}, "hole_density_of_states_mass_mₑ": 7.3, "effective_density_of_valence_states_at_300_K_per_cm3": 4.9e+20, "valence_top_at": "zone-boundary point k = (0, 1, 0.5)", "distance_to_the_next_valence_band_eV": 0.0}, "ground_state": {"method": "r²SCAN", "program": "dft", "energy_above_hull_meV_per_atom": 0, "magnetic_order": "none"}, "notes_on_the_results": {"notes": ["The gap of these bands, 0.98 eV, is well under HSE06's with spin–orbit coupling, 1.81, but HSE06 can overstate the gaps of such compounds, so either may be the nearer.", "The remaining notes are on the crystal's structure and ground state.", "In our tests on compounds of Rh, Ir, Pd, Pt or Au with oxygen or a halogen, so narrow a gap in r²SCAN was typically 45 to 65% narrower than HSE06's, which may itself be too wide."], "on_the_method": {"known_error": "We have no test on bands as narrow as its holes', whose masses depend strongly on the functional, and whose real carriers often hop as small polarons."}}, "run_times": {"this_property": ["r²SCAN single point with band energies, 5 runs (12 atoms, 135 k-points): from 7 s (bands at 94 k-points) to 16 s (bands at 298 k-points) on 16 vCPUs (AMD EPYC), summing to 59 s.", "BoltzTraP2, band interpolation and Boltzmann transport (12 atoms, 3 bands, 613 irreducible k-points): 7 s on 4 vCPUs (AMD EPYC).", "Together these used 16 vCPU-minutes."]}}